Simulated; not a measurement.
{"formula": "BaSrMg", "space_group": "I4mm", "property": "Bader charges", "method": {"name": "r²SCAN, with Bader's analysis of the density", "program": "our DFT code", "known_error": "In our tests on over 100 crystals, our DFT code's and VASP's mean charges of an element differed by 0.01 e in the median, and by about 0.3 e at most, in perchlorates, where our DFT code's match a calculation with all the electrons."}, "notes": ["A Bader charge is not an oxidation state: in a salt it's usually smaller, and in an alloy it also counts how the atoms share the space.", "Our own script averages the atoms' charges, and gives any maximum of the density on a bond between two like atoms of a non-metal or metalloid to those atoms.", "Electrons between the atoms, as in an electride, count as an atom's unless the density has a maximum there."], "values": {"mean_charges_e": {"Ba": 0.75, "Sr": 0.74, "Mg": -1.49}, "mean_basin_volumes_Å3": {"Ba": 43.2, "Sr": 38.8, "Mg": 58.5}}, "structure": {"cell": {"a": 4.304, "c": 15.171}, "sites": [["Ba", "2a", 0, 0, 0], ["Sr", "2a", 0, 0, 0.2775], ["Mg", "2a", 0, 0, 0.6476]], "relaxed_in": "r²SCAN", "starting_structure": "a calculated one from the Alexandria database"}, "ground_state": {"method": "r²SCAN", "program": "our DFT code", "energy_above_hull_meV_per_atom": 32, "magnetic_order": "none"}, "run_times": {"this_property": ["Our DFT code, r²SCAN single point with Bader charges (3 atoms, 1,728 k-points): 19 s on 4 vCPUs (AMD EPYC)."]}}